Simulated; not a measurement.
{"formula": "Hf2CrAl3", "space_group": "R-3m", "property": "magnetic moments under pressure", "method": {"name": "r²SCAN, from cells of slightly less and more volume with the shape and atoms relaxed, at 0 K", "program": "dft", "known_error": "In our tests of r²SCAN on three strongly magnetic metals, the net moment's fall with pressure was within 12% of the measured one in two of them, but three times too small in YFe₂, and in 29 crystals whose d ln m/d ln V was 1 or more, another meta-GGA found no magnetic order in half, and typically differed by a factor of two in the rest."}, "notes": ["The values leave out spin–orbit coupling.", "The remaining notes are on the crystal's structure and ground state.", "r²SCAN can give a metal moments that are too large, or that the real one lacks, and can choose the wrong order."], "values": {"log_moment_slope_with_log_volume": 1.0, "hydrostatic_bulk_modulus_GPa": 123}, "structure": {"cell": {"a": 5.286, "c": 12.723}, "sites": [["Hf", "6c", 0, 0, 0.3717], ["Cr", "3a", 0, 0, 0], ["Al", "9d", 0.5, 0, 0.5]], "relaxed_in": "r²SCAN", "starting_structure": "a calculated one from the Alexandria database"}, "ground_state": {"method": "r²SCAN", "program": "dft", "energy_above_hull_meV_per_atom": 0, "magnetic_order": "antiferromagnetic"}, "notes_on_the_results": {"notes": ["With 2% less and more volume (steps of 0.02 in ln V), and the shape and atoms relaxed, in the same magnetic order, the pressure changes by +2.56 and −2.37 GPa, which is a bulk modulus of 123 GPa. Each 1% of volume changes a by 0.35% and c by 0.31%.", "The integral of the spin density's size, which is 0.84 μB per atom, changes by −2.06% when squeezed and by +1.92% when stretched, so d ln m/d ln V is 1.00."]}, "run_times": {"this_property": ["r²SCAN relaxation in a fixed cell, 5 runs (12 atoms, 500 k-points, spin-polarised): from 6 s (1 step) to 25 s (3 steps) on 16 vCPUs, summing to 65 s."]}}